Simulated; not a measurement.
{"formula": "BaAgAu10", "space_group": "Pmmm", "property": "plasma frequency and Fermi velocity", "method": {"name": "r²SCAN", "program": "The DFT code and BoltzTraP2 26.3.1", "known_error": "In our tests on 28 metals, its plasma frequencies missed the measured ones by 13% in the median and were mostly too high, most of all in the magnets Fe and FeSn, at 1.7 and 2.6 times the measured."}, "notes": ["BoltzTraP2 interpolated the bands from 990 irreducible k-points. The sums over the Fermi surface are at 300 K, without spin–orbit coupling. The plasma frequency is Drude's, unscreened. All electrons are taken to have one mean free path λ, which isn't calculated. Correlations that make electrons heavier are left out."], "structure": {"cell": {"a": 4.666, "b": 5.565, "c": 9.701}, "sites": [["Ba", "1a", 0, 0, 0], ["Ag", "1g", 0, 0.5, 0.5], ["Au", "1d", 0.5, 0, 0.5], ["Au", "1f", 0.5, 0.5, 0], ["Au", "2q", 0, 0, 0.3481], ["Au", "2r", 0, 0.5, 0.2027], ["Au", "4v", 0.5, 0.2471, 0.2492]], "relaxed_in": "r²SCAN", "starting_structure": "a calculated one from the Alexandria database"}, "values": {"plasma_frequency_eV": 4.74, "rms_fermi_velocity_1e5_m_per_s": 8.41, "resistivity_times_mean_free_path_1e-16_ohm_m2": 19.5, "lowest_plasma_frequency_eV": 4.06, "highest_plasma_frequency_eV": 5.43, "resistivity_times_mean_free_path_along_best_axis_1e-16_ohm_m2": 15.5, "resistivity_times_mean_free_path_along_worst_axis_1e-16_ohm_m2": 25.6}, "ground_state": {"method": "r²SCAN", "program": "dft", "energy_above_hull_meV_per_atom": 36, "magnetic_order": "none"}, "notes_on_the_results": {"notes": ["The plasma frequency is 5.43 eV along a, 4.62 along b and 4.06 along c, with a root mean square of 4.74. On their own k-mesh, these sums have 0.25 states per eV and atom at the Fermi level.", "The resistivity times λ is 15.5 × 10⁻¹⁶ Ω m² along a, 19.8 along b and 25.6 along c, with a harmonic mean of 19.5."]}, "run_times": {"this_property": ["r²SCAN single point with band energies, 8 runs (12 atoms, 180 k-points): from 19 s (bands at 60 k-points) to 59 s (bands at 320 k-points) on 16 vCPUs (Intel Xeon), summing to 5.3 min.", "BoltzTraP2, band interpolation and Boltzmann transport, 4 runs (12 atoms, 6 bands): from 8 s (60 irreducible k-points) to 15 s (990 irreducible k-points) on 4 vCPUs (AMD EPYC), summing to 46 s.", "Together these used 88 vCPU-minutes."]}}